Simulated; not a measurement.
{"formula": "Na5Ca2Al(PO4)4", "space_group": "Cc", "property": "elastic stiffness", "method": {"name": "r²SCAN, from the stresses under strains of about 1% with the atoms relaxed, at 0 K", "program": "dft", "known_error": "In our tests of r²SCAN on semiconductors and insulators without moments, the bulk modulus was typically 6% from the measured one (167 crystals), and the shear modulus 4%, mostly too high (57)."}, "notes": ["The constants are the independent ones, in Voigt's notation, with x along a and y in the plane of a and b.", "The first three moduli are a polycrystal's, as Hill's means of Reuss's and Voigt's bounds, and they give the sound speeds and the Debye temperature. The hydrostatic bulk modulus is a single crystal's, in the limit of zero pressure. The minimum conductivity is Cahill's estimate of what vibrations alone would carry in the same solid fully disordered, at high temperature, and isn't the crystal's.", "An elastically stable crystal can still have unstable vibrations.", "The remaining notes are on the crystal's structure and ground state.", "The gap in r²SCAN is typically 20 to 30% too narrow, by our tests."], "values": {"bulk_modulus_GPa": 58.5, "shear_modulus_GPa": 32.5, "young_modulus_GPa": 82.3, "poisson_ratio": 0.27, "elastically_stable": true, "elastic_constants_GPa": {"C11": 91.0, "C12": 30.9, "C13": 34.6, "C22": 116, "C23": 43.8, "C33": 107, "C44": 35.3, "C55": 35.0, "C66": 30.2, "C15": 6.3, "C25": 12.8, "C35": -11.8, "C46": 3.2}, "density_g_per_cm3": 2.85, "hydrostatic_bulk_modulus_GPa": 57.8, "bulk_modulus_bounds_GPa": [57.8, 59.2], "shear_modulus_bounds_GPa": [31.3, 33.8], "universal_anisotropy_index": 0.42, "bulk_over_shear_modulus": 1.8, "young_moduli_along_x_y_z_GPa": [75.3, 87.0, 75.3], "linear_compressibilities_along_x_y_z_per_TPa": [7.64, 5.03, 4.62], "longitudinal_sound_speed_km_per_s": 5.97, "transverse_sound_speed_km_per_s": 3.37, "mean_sound_speed_km_per_s": 3.75, "debye_temperature_K": 481, "minimum_lattice_thermal_conductivity_W_per_m_K": 1.3}, "structure": {"cell": {"a": 11.008, "b": 13.909, "c": 10.47, "beta": 119.09}, "sites": [["Na", "4a", 0, 0.0066, 0], ["Na", "4a", 0.0186, 0.4842, 0.512], ["Na", "4a", 0.2149, 0.1781, 0.8572], ["Na", "4a", 0.3307, 0.3694, 0.6885], ["Na", "4a", 0.3339, 0.1284, 0.6459], ["Ca", "4a", 0.3322, 0.3903, 0.1585], ["Ca", "4a", 0.3708, 0.1071, 0.2051], ["Al", "4a", 0.112, 0.2405, 0.2961], ["P", "4a", 0.0201, 0.2442, 0.5265], ["P", "4a", 0.0575, 0.2521, 0.999], ["P", "4a", 0.1799, 0.0294, 0.3479], ["P", "4a", 0.1792, 0.4557, 0.3389], ["O", "4a", 0.024, 0.0204, 0.244], ["O", "4a", 0.0234, 0.4761, 0.2424], ["O", "4a", 0.0303, 0.357, 0.9499], ["O", "4a", 0.1766, 0.2423, 0.6303], ["O", "4a", 0.2062, 0.3455, 0.3287], ["O", "4a", 0.2166, 0.236, 0.0893], ["O", "4a", 0.22, 0.1402, 0.3675], ["O", "4a", 0.2199, 0.0109, 0.9993], ["O", "4a", 0.2281, 0.4789, 0.4985], ["O", "4a", 0.2699, 0.0165, 0.7896], ["O", "4a", 0.2674, 0.4951, 0.7821], ["O", "4a", 0.4491, 0.3476, 0.0353], ["O", "4a", 0.4516, 0.166, 0.0485], ["O", "4a", 0.4935, 0.25, 0.8624], ["O", "4a", 0.4966, 0.3172, 0.3704], ["O", "4a", 0.4973, 0.2693, 0.6059]], "relaxed_in": "r²SCAN", "starting_structure": "a measured one from the Crystallography Open Database"}, "ground_state": {"method": "r²SCAN", "program": "dft", "energy_above_hull_meV_per_atom": 3, "magnetic_order": "none"}, "run_times": {"this_property": ["r²SCAN relaxation in a fixed cell for the elastic constants, 4 runs (56 atoms, 36 k-points): from 73 s to 4.1 min (both of those: 7 steps) on 16 vCPUs, summing to 10 min.", "r²SCAN relaxation in a fixed cell for the elastic constants, 5 runs (56 atoms, 36 k-points): from 7 s (6 steps) to 8 s (7 steps) on one H100 GPU, summing to 37 s.", "Together these used 2.7 vCPU-hours and 37 s of an H100."]}}